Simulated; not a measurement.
{"formula": "In4As3P", "space_group": "Pmm2", "property": "point defect", "of": {"defect": "O on As's site", "site": ["As", "2g", 0, 0.2536, 0.7538]}, "method": {"name": "HSE06 supercell at one k-point, with the atoms held where r²SCAN+rVV10 left them after a search in PBEsol, and corrected for its size", "program": "VASP 6.6.1, with our DFT code for the band gap and the permittivities, and pydefect 0.10.1 for the correction", "known_error": "Twenty donors' levels were 0.13 eV from measured ones on average, but the eight deeper than 0.1 eV were 0.3 off and the worst 1.2."}, "notes": ["A shallow level's depth isn't the hybrid's own, since the model takes its mass and permittivity from the study in r²SCAN."], "caution": "Some of these results are doubtful; see the notes after them.", "values": {"host_band_gap_eV": 0.64, "stable_charges": [1, 0], "transition_levels": [{"charges": "+1/0", "above_valence_band_eV": 0.64, "below_conduction_band_eV": 0.0, "kind": "shallow donor"}]}, "structure": {"cell": {"a": 4.264, "b": 8.531, "c": 6.032}, "sites": [["In", "1a", 0, 0, 0], ["In", "1b", 0, 0.5, 0.0151], ["In", "2h", 0.5, 0.2559, 0.4998], ["As", "1c", 0.5, 0, 0.2544], ["As", "2g", 0, 0.2536, 0.7538], ["P", "1d", 0.5, 0.5, 0.2532]], "relaxed_in": "r²SCAN+rVV10", "starting_structure": "a calculated one from the Materials Project"}, "ground_state": {"method": "r²SCAN+rVV10", "program": "our DFT code", "energy_above_hull_meV_per_atom": 2, "magnetic_order": "none"}, "notes_on_the_results": {"notes": ["Charges from +1 to −1 were calculated, in a supercell of 48 atoms whose images lie 10.4 Å apart. There, at one mean-value k-point, away from Γ, VASP relaxed nine defect structures with PBEsol, and then, with r²SCAN+rVV10, the best at each charge that the defect held. A relaxation stops, often at its first step in the second functional, once it is predicted to gain under 4 meV more in the first or 8 meV in the second, and that gain is counted. One that runs out of steps may have up to 50 meV left. The size correction (after Kumagai and Oba) uses a static permittivity of 13.7 to 14.4 by axis, from our DFT code's perturbation theory with r²SCAN. That functional gives this crystal a direct gap of only 0.36 eV, so the permittivity is a rough one, from a coarse k-mesh that avoids the points of high symmetry. Of two sites it is on the one that is lowest at a charge of +1, by 0.07 eV in PBEsol. Its other charges were started only there, and on another site its levels may differ.", "VASP then ran HSE06 on two of the defect's structures and on the perfect cell, with the atoms held. Those are the states that were stable in r²SCAN or might become so, and the hybrid hasn't tested any other charge. The valence-band top is the perfect cell's highest level, moved by r²SCAN's step from its k-point to the true top, and the gap of 0.6 eV is HSE06's by our DFT code.", "As the Fermi level rises through the gap, the defect's charge goes from +1 to 0. (+1/0) is shallow: no deeper state of its electron was found, and a hydrogen-like model with a calculated band mass of 0.057 free-electron masses binds it by under 0.01 eV. No negative state was found to be stable in the gap.", "Counting from the valence-band top, the study from r²SCAN+rVV10's energies, in the same gap, has (+1/0) shallow, under 0.01 eV from the conduction-band bottom by a hydrogen-like model.", "At a charge of +1, it has 4 In at 2.34 Å, where As had 4 In at 2.63 Å.", "With so narrow a gap in r²SCAN the bands are far from parabolic, so the band mass is rough, and so is a shallow level's depth. Only the nearest neighbours are listed, so longer bonds may be left out.", "The remaining notes are on the crystal's structure and ground state.", "In r²SCAN+rVV10, a gap as narrow as this crystal's is often half the real one, or less."]}, "run_times": {"this_property": ["Our DFT code, r²SCAN single point, 2 runs (8 atoms): 10 s (54 k-points) and 20 s (180 k-points) on 4 vCPUs (AMD EPYC).", "Our DFT code, r²SCAN single point with band energies (8 atoms, 108 k-points, bands at 135 k-points): 10 s on 16 vCPUs (AMD EPYC).", "Our DFT code, r²SCAN single point with band energies, 3 runs (8 atoms, 108 k-points): from 10 s (bands at 4 k-points) to 14 s (bands at 17 k-points) on 4 vCPUs (AMD EPYC), summing to 35 s.", "Our DFT code, HSE06 single point with band energies (8 atoms, 108 k-points, bands at 3 k-points): 2.3 min on 16 vCPUs (AMD EPYC).", "Our DFT code, r²SCAN DFPT permittivity and Born charges with their ground state (8 atoms, 54 k-points): 87 s on 16 vCPUs (AMD EPYC).", "Our DFT code, r²SCAN DFPT Γ-point phonons with their ground state (8 atoms, 54 k-points): 7.7 min on 16 vCPUs (AMD EPYC).", "pydefect, finite-size charge corrections, 10 runs: 2 to 3 s each on 4 vCPUs (AMD EPYC), summing to 25 s.", "Its runs, timed or not, include those on the perfect crystal, and the semilocal search for the defect's structures."]}}